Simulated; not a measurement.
{"formula": "V2O5", "space_group": "Pnma", "property": "band gap", "method": {"name": "HSE06, without phonons or spin–orbit coupling, but for the values that name the coupling", "program": "dft", "known_error": "In our tests on 25 oxides of early transition metals to which it gave 2 to 4 eV, HSE06 missed the measured gap, mostly an edge of absorption, by 0.4 eV on average, and was usually too wide."}, "notes": ["HSE06's band edges were sought on its k-mesh, at points where the ground state's bands lie at or near their edges, and where its own levels pointed to a narrower gap. So a place that symmetry doesn't fix is usually taken from those bands, and is only rough.", "Coordinates of k are in the reciprocal axes of the conventional cell.", "The remaining notes are on the crystal's structure and ground state.", "A crystal with this formula and space group has been made, but this one began from another, predicted structure, and needn't have the same arrangement of atoms."], "caution": "The crystal's structure or ground state is in some doubt; see the notes after the results.", "structure": {"cell": {"a": 7.952, "b": 6.455, "c": 7.514}, "sites": [["V", "4c", 0.1193, 0.25, 0.1185], ["V", "4c", 0.3257, 0.25, 0.7349], ["O", "4c", 0.1394, 0.25, 0.6637], ["O", "4c", 0.2889, 0.25, 0.9782], ["O", "4c", 0.4464, 0.25, 0.5112], ["O", "8d", 0.1229, 0.0314, 0.2475]], "relaxed_in": "r²SCAN", "starting_structure": "a calculated one from the Materials Project"}, "values": {"band_gap_eV": 3.05, "gap_type": "indirect", "valence_top_at": "zone-boundary point k = (0, 0, 0.5)", "conduction_bottom_at": "near k = (0, 0.4, 0)", "least_direct_gap_eV": 3.33, "least_direct_gap_at": "near k = (0, 0.3, 0)", "band_gap_with_spin_orbit_eV": 3.05}, "measured": ["Measured on V2O5 (Pmmn): band gap 2.17 eV (n-type, bulk oxide).", "Measured on V2O5 (Pmmn): optical gap 2.31 eV (powder, diffuse reflectance).", "Measured on V2O5 (orthorhombic layered (Pmmn)): optical gap 2.3 eV (single crystal, 300 K, transmission EELS).", "Measured on V2O5 (Pmmn): smallest direct gap 2.3 eV (powder, diffuse reflectance)."], "ground_state": {"method": "r²SCAN", "program": "dft", "energy_above_hull_meV_per_atom": 19, "band_gap_eV": 1.97, "magnetic_order": "none"}, "notes_on_the_results": {"notes": ["Spin–orbit coupling doesn't change the gap in r²SCAN on this structure, and so is taken not to change HSE06's.", "The remaining notes are on the crystal's structure and ground state.", "The crystal lies 19 meV per atom above another structure of this formula, one from our own calculations in space group P4/n.", "Another structure of this formula, a measured one (COD 2020756) in space group Pmmn, lies 7 meV per atom below the crystal."]}, "run_times": {"this_property": ["HSE06 single point with band energies (28 atoms, 36 k-points, bands at 9 k-points): 51 s on 16 vCPUs (AMD EPYC).", "r²SCAN+SOC single point with band energies (28 atoms, 36 k-points, with a search for the band edges over many further k-points): 27 s on 16 vCPUs (AMD EPYC).", "Together these used 21 vCPU-minutes.", "Of these, the runs added for a study of the band edges with spin–orbit coupling (methods run: r²SCAN+SOC) used 7.2 vCPU-minutes.", "A calculation may also rest on runs that weren't added for it."]}}